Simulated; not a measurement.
{"formula": "YAlTe3", "space_group": "Ama2", "property": "phonon spectrum", "method": {"name": "harmonic phonons by finite displacements in r²SCAN+rVV10", "program": "Our DFT code for the forces and phonopy 4.13 for the interpolation, with our own scripts for the force constants and sums", "known_error": "In our tests of r²SCAN, 11 of 136 crystals with a measured structure had an imaginary mode, and in 7 crystals whose lowest mode was at 20i to 73i cm⁻¹, VASP's lay within 9 cm⁻¹ of it."}, "notes": ["The force constants are from frozen waves at 6 distinct wavevectors, on a superlattice that is at least 8 Å across.", "The LO–TO splitting is from Born charges and ε∞ found by perturbation theory in our DFT code with r²SCAN.", "The optical frequencies at Γ are without the shift of the longitudinal modes.", "The zone's boundary is listed only where a wave doubles the cell.", "The dispersion's lines are in the reciprocal axes of the conventional cell, and run from Γ up to the wave that doubles the primitive cell. A point with * is interpolated, which is least sure for the lowest branches, and can make a real mode imaginary. At ζ = 0 the longitudinal modes have their shift for that direction. On a superlattice under 10 Å across, a low mode with * can be off by half or more, as one was in our test of HfVGe.", "A negative frequency is an imaginary one.", "Wavevectors q are in the reciprocal axes of the conventional cell. After ≡ comes the shortest equivalent one.", "The values leave out spin–orbit coupling.", "The remaining notes are on the crystal's structure and ground state.", "The gap in r²SCAN+rVV10 is typically 20 to 30% too narrow, by our tests.", "With spin–orbit coupling a gap in r²SCAN+rVV10 is usually too narrow, so it needn't be nearer the real one than the gap without."], "caution": "Some of these results are doubtful; see the notes after them.", "values": {"has_imaginary_modes": true, "most_imaginary_frequency_cm-1": -9, "most_imaginary_at": "q = (0, 0, 1) ≡ (0, 1, 0)", "highest_frequency_cm-1": 357, "optical_frequencies_at_gamma_cm-1": [26, 34, 50, 53, 58, 60, 62, 73, 82, 85, 87, 108, 124, 126, 134, 139, 139, 158, 160, 182, 184, 252, 254, 292, 302, 336, 339], "highest_longitudinal_frequency_at_gamma_cm-1": 357, "frequencies_at_zone_boundary_cm-1": {"q = (0, 0, 1) ≡ (0, 1, 0)": [-9, 17, 20, 20, 36, 46, 50, 57, 62, 64, 76, 77, 85, 87, 108, 123, 128, 136, 139, 139, 159, 163, 181, 189, 252, 254, 301, 302, 334, 342], "q = (0, 1/2, 1/2)": [30, 32, 32, 32, 43, 48, 53, 56, 59, 60, 88, 88, 88, 89, 102, 104, 135, 135, 140, 140, 161, 161, 185, 189, 250, 252, 297, 299, 348, 355], "q = (1/2, 1/2, 1/2)": [41, 41, 49, 49, 57, 59, 67, 67, 79, 80, 91, 92, 104, 104, 120, 121, 131, 133, 147, 147, 156, 156, 178, 178, 258, 258, 298, 299, 334, 335], "q = (1/2, 0, 0)": [43, 43, 53, 53, 61, 61, 73, 73, 83, 83, 91, 91, 103, 103, 114, 114, 138, 138, 149, 149, 155, 155, 180, 180, 263, 263, 292, 292, 327, 327], "q = (1/2, 0, 1) ≡ (1/2, 1, 0)": [43, 43, 51, 51, 61, 61, 73, 73, 85, 85, 90, 90, 104, 104, 115, 115, 136, 136, 149, 149, 155, 155, 180, 180, 263, 263, 292, 292, 327, 327]}, "dispersion_cm-1": {"(ζ, 0, 0)": {"ζ = 0": [0, 0, 0, 26, 34, 50, 53, 58, 60, 62, 73, 82, 86, 87, 108, 124, 126, 134, 139, 158, 160, 163, 182, 184, 254, 278, 292, 301, 336, 339], "ζ = 1/4*": [30, 34, 41, 45, 52, 53, 59, 68, 76, 77, 88, 90, 94, 97, 108, 121, 125, 131, 152, 156, 162, 167, 174, 175, 277, 277, 283, 285, 330, 333], "ζ = 1/2": [43, 43, 53, 53, 61, 61, 73, 73, 83, 83, 91, 91, 103, 103, 114, 114, 138, 138, 149, 149, 155, 155, 180, 180, 263, 263, 292, 292, 327, 327]}, "(0, ζ, 0)": {"ζ = 0": [0, 0, 0, 26, 34, 50, 53, 58, 60, 62, 74, 82, 85, 87, 108, 124, 127, 134, 139, 139, 160, 162, 182, 189, 252, 254, 301, 302, 336, 339], "ζ = 1/2*": [-7, 10, 14, 24, 35, 49, 51, 58, 60, 63, 74, 80, 85, 87, 108, 124, 127, 135, 139, 139, 160, 163, 182, 189, 252, 254, 301, 302, 335, 341], "ζ = 1": [-9, 17, 20, 20, 36, 46, 50, 57, 62, 64, 76, 77, 85, 87, 108, 123, 128, 136, 139, 139, 159, 163, 181, 189, 252, 254, 301, 302, 334, 342]}, "(0, 0, ζ)": {"ζ = 0": [0, 0, 0, 26, 34, 50, 53, 58, 60, 62, 73, 82, 85, 87, 110, 126, 127, 134, 139, 139, 158, 169, 184, 197, 252, 254, 292, 301, 339, 357], "ζ = 1/2*": [30, 32, 32, 32, 42, 49, 53, 56, 59, 60, 88, 88, 89, 90, 102, 104, 134, 136, 140, 140, 161, 161, 185, 189, 250, 251, 297, 299, 348, 355], "ζ = 1": [-9, 17, 20, 20, 36, 46, 50, 57, 62, 64, 76, 77, 85, 87, 108, 123, 128, 136, 139, 139, 159, 163, 181, 189, 252, 254, 301, 302, 334, 342]}}, "density_of_states": {"bin_width_cm-1": 20, "percent_of_modes": [1, 7, 14, 11, 12, 8, 8, 10, 8, 2, 0, 0, 2, 5, 6, 0, 5, 2], "percent_imaginary": "<0.1"}, "mean_frequency_cm-1": null, "zero_point_energy_meV_per_atom": null, "vibrational_entropy_J_per_K_mol_atoms": null, "isochoric_heat_capacity_J_per_K_mol_atoms": null}, "structure": {"cell": {"a": 4.271, "b": 23.837, "c": 7.096}, "sites": [["Y", "4b", 0.25, 0.1685, 0], ["Al", "4b", 0.25, 0.3772, 0.0767], ["Te", "4b", 0.25, 0.0705, 0.7181], ["Te", "4b", 0.25, 0.2771, 0.24], ["Te", "4b", 0.25, 0.393, 0.7169]], "relaxed_in": "r²SCAN+rVV10", "starting_structure": "a calculated one from the Alexandria database"}, "ground_state": {"method": "r²SCAN+rVV10", "program": "our DFT code", "energy_above_hull_meV_per_atom": 38, "magnetic_order": "none"}, "notes_on_the_results": {"notes": ["There are imaginary modes at 1 of the 6 wavevectors that were calculated. The lowest calculated mode is 9i cm⁻¹ at the zone-boundary point q = (0, 0, 1) ≡ (0, 1, 0). It has 77% of its kinetic energy on Te and 18% on Y, and moves the atoms mostly along c. So the crystal would probably distort at 0 K, unless zero-point motion prevents it. Heat can make such a structure stable, which harmonic phonons can't show.", "The sums over the modes don't count as values, since they need every mode to be real. With every imaginary mode taken as a real one of the same size, the sums over the zone give a mean frequency of 138 cm⁻¹, a zero-point energy of 25.7 meV per atom, and at 298 K an entropy of 41.4 and a heat capacity of 23.7 J/(K·mol of atoms). The lowest gap in the spectrum runs from 197 to 250 cm⁻¹."]}, "run_times": {"this_property": ["Our DFT code, r²SCAN+rVV10 single point (10 atoms, 96 k-points): 28 s on 4 vCPUs (AMD EPYC).", "Our DFT code, r²SCAN+rVV10 single point, 81 runs: from 13 s (10 atoms, 96 k-points) to 36 s (20 atoms, 48 k-points) on 16 vCPUs (AMD EPYC), summing to 33 min.", "Our DFT code, r²SCAN DFPT permittivity and Born charges with their ground state (10 atoms, 60 k-points, 180-point k-mesh for the density and further k-points of its own for the field's response): 84 s on 16 vCPUs (AMD EPYC).", "phonopy, phonon spectrum and thermal properties from given force constants (10 atoms): 4 s on 4 vCPUs (AMD EPYC).", "phonopy, phonon density of states from given force constants (10 atoms): 2 s on 4 vCPUs (AMD EPYC).", "phonopy, phonon dispersion from given force constants (10 atoms): 2 s on 4 vCPUs (AMD EPYC).", "Together these used 9.2 vCPU-hours."]}}